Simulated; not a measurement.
{"formula": "Sr2TiO4", "space_group": "I4/mmm", "property": "point defect", "of": {"defect": "interstitial Ti"}, "method": {"name": "r²SCAN supercell at one k-point, searched from several starting structures in PBEsol, corrected for its size, and set against HSE06's band edges", "program": "VASP 6.6.1, with our DFT code for the band edges and the permittivity, and pydefect 0.10.1 for the correction", "known_error": "This sort of defect wasn't checked systematically, but donors' levels deeper than 0.1 eV were 0.4 eV from measured ones on average, and anion vacancies' 0.6 eV; formation energies were 0.5 eV off for Schottky and Frenkel pairs, nearly all in halides, and a like calculation of neutral oxygen vacancies was 0.8 eV off."}, "notes": ["Charges from +4 to +2 were calculated, in a supercell of 63 atoms whose images lie 10.4 Å apart. There, at one mean-value k-point, away from Γ, VASP relaxed six defect structures with PBEsol, and then, with r²SCAN, the best at each charge that the defect held. A relaxation stops, often at its first step in the second functional, once it is predicted to gain under 4 meV more in the first or 8 meV in the second, and that gain is counted. One that runs out of steps may have up to 50 meV left. The size correction (after Kumagai and Oba) uses a static permittivity of 19 to 80 by axis.", "Where Ti has a partly filled d or f shell, its levels are less sure, since r²SCAN misplaces such a shell.", "Only its likeliest places were calculated, so a lower one may have been missed. Only the nearest neighbours are listed, so longer bonds may be left out. In such a compound of Ti, HSE06's gap may be too wide as well as too narrow, and the levels' depths err with it. The edges' error also passes into the formation energies of charged states, and of those with a shallow or localised carrier.", "The remaining notes are on the crystal's structure and ground state.", "The gap in r²SCAN is typically 20 to 30% too narrow, by our tests."], "caution": "Some of these results are doubtful; see the notes after them.", "values": {"host_band_gap_eV": 3.52, "stable_charges": [4, 3, 2], "further_charges_may_be_stable": true, "transition_levels": [{"charges": "+4/+3", "above_valence_band_eV": 3.46, "below_conduction_band_eV": 0.06, "kind": "shallow donor"}, {"charges": "+3/+2", "above_valence_band_eV": null, "below_conduction_band_eV": null}], "formation_energy_with_fermi_level_at_valence_band_top_eV": {"+4": -10.79, "+3": -7.33, "+2": null}, "formation_energy_with_fermi_level_in_mid_gap_eV": -3.75, "growth_for_these_energies": {"favours_the_defect": "most", "chemical_potentials_from_elements_at_0_K_eV": {"Ti": -0.14}, "in_equilibrium_with": ["solid SrO from the Materials Project", "solid Ti₃O from the Materials Project"]}, "opposite_growth": {"chemical_potentials_from_elements_at_0_K_eV": {"Ti": -9.32}, "in_equilibrium_with": ["O₂ gas at 1000 K and 1 bar", "solid SrO from the Materials Project"], "adds_to_formation_energy_eV": 9.18}}, "structure": {"cell": {"a": 3.889, "c": 12.584}, "sites": [["Sr", "4e", 0, 0, 0.3547], ["Ti", "2a", 0, 0, 0], ["O", "4c", 0, 0.5, 0], ["O", "4e", 0, 0, 0.1579]], "relaxed_in": "r²SCAN", "starting_structure": "a measured one from the Crystallography Open Database"}, "ground_state": {"method": "r²SCAN", "program": "our DFT code", "energy_above_hull_meV_per_atom": 0, "magnetic_order": "none"}, "notes_on_the_results": {"notes": ["Aligned by the mean electrostatic potential, HSE06's valence-band top lies 0.70 eV below r²SCAN's, and its conduction-band bottom 0.41 eV above r²SCAN's, whose gap is 2.41 eV with the supercell's settings. Unless it is said below, a deep level stays put while those edges move, so its depth changes by that edge's shift.", "The level (+4/+3) is shallow: no deeper state of its electron was found by a search that began in PBEsol, and a hydrogen-like model with a calculated band mass of 0.66 free-electron masses binds it by roughly 0.058 eV. The level (+3/+2) isn't settled: at a charge of +2, its electron might trap itself in so polar a crystal, and no distortion that would trap it was calculated. It isn't known whether the defect can turn negative.", "At a charge of +4, it has 4 O at 1.83 Å.", "From its element at 0 K, whatever else that would form, it costs 0.14 eV less.", "Whether a charge more negative than +2 is stable isn't known, since that turns on an energy that this method can't give.", "These numbers aren't settled, and are only for information. With the Fermi level at the valence-band top, the formation energy came out at −3.85 eV or less at a charge of +2, −0.34 eV or less at +1 and 3.18 eV or less at 0. A bound isn't a run's energy, but that of the next charge with a weakly bound carrier added.", "O₂ is taken as no richer than at 1000 K and 1 bar, and all else is at 0 K. With the Fermi level less than 2.70 eV above the valence-band top its energy is below zero, so it would form until it had pushed the Fermi level back.", "The remaining notes are on the crystal's structure and ground state.", "Learned potentials relaxed some other structures of this formula and put them higher, and DFT didn't calculate them, so one may still be lower."]}, "run_times": {"this_property": ["Our DFT code, r²SCAN single point (7 atoms, 100 k-points): 4 s on 4 vCPUs (Intel Xeon 6975P-C).", "Our DFT code, HSE06 single point with band energies (7 atoms, 147 k-points, bands at 4 k-points): 29 s on 16 vCPUs (AMD EPYC).", "Our DFT code, r²SCAN single point with band energies (7 atoms, 243 k-points, bands at 4 k-points): 5 s on 4 vCPUs (AMD EPYC).", "Our DFT code, r²SCAN DFPT Γ-point phonons, permittivity and Born charges with their ground state (7 atoms, 147 k-points, further k-points of its own for the field's response): 22 s on 4 vCPUs (Intel Xeon 6975P-C).", "pydefect, finite-size charge corrections, 11 runs: 2 to 4 s each on 4 vCPUs (AMD EPYC), summing to 29 s.", "Its runs, timed or not, include those on the perfect crystal, and any on an element, but not those behind its hull of competing phases."]}}